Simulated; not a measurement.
{"step": "(CH3)3CNH2* → CH3C(CH2)(CH3)NH2* + H*", "covered_by": "tmm*, 3 in the cell, or 2.9 a nm²", "abbreviations": {"tmm": "trimethylenemethane, C4H6"}, "face": "Ru(0001)", "about": "Part of a network of reactions for the thermal atomic layer deposition of Ru on itself. The slab was cut from the crystal at rev-vdW-DF2's lattice (a = 2.711, c = 4.276 Å), and is 6.4 Å thick, with its lowest 50% of atoms held. In rev-vdW-DF2's tests of this slab with Cl, CO and an adatom, a finer k-mesh than the energies' moved an energy of adsorption by up to 0.01 eV (0.5%), a wider cell (where the site was the same) by 0.01 eV (0.6%), and more held layers by 0.07 eV (3.3%), where the percentages are of those energies' mean size.", "method": "Plane-wave PAW DFT in our DFT code. rev-vdW-DF2 made the structures and vibrations, from starts that learned potentials proposed, and r²SCAN+rVV10, optB88-vdW and RPBE are single points on those structures. optB88-vdW is close kin to rev-vdW-DF2, so their agreement shows little. RPBE has no dispersion, so it binds large fragments too weakly, to the slab and to each other. A star marks what is adsorbed. Energies are electronic, with no zero-point energy unless they say so. PET-MAD ran with D3 dispersion. The slab is Ru64, with its lowest 32 atoms held, in a cell of 1.02 nm² by 25 Å, with a dipole correction. Its k-mesh is 2×2 shifted for structures and 3×3 shifted for energies, which are extrapolated from a Gaussian smearing of 0.2 eV. Each energy had a search for lower electronic states. rev-vdW-DF2's also tested for a magnet, and the other methods have spin only where it found one. In a bond or a structure the slab's atoms are marked (s) and the layer's (l), and z is from the slab's highest atom under the layer alone. Atoms count as bonded within 1.22 times the sum of their covalent radii plus 0.1 Å, and hollows of different stacking aren't told apart. Wavenumbers are with the slab held still, so by the reduced mass the stretch of a bond to one of its atoms is too low, by up to about half where that atom is much the lighter. The layer is held still too, so the stretch of a heavy atom's bond to one of its light atoms can be several times too low. The layer's copies are spectators, and whatever the equation names is added to them. Every structure has that same count, which stay whole on the slab but are arranged anew, and its energy is taken against the layer alone, as its own search arranged it, which needn't be the lowest way. What is added can squeeze the spectators into the rest of a small cell, which can cost more than on a wide face at this coverage. Only a metal atom that is added, bare or in a complex, may bond to spectators, and not if one of its ligands is their like. Any other bond to one counts as another species, and so as another step. Whether such a layer would form, or last at a process's temperature, isn't tested here. Each reactant and product is at its lowest found, in a cell of its own with the whole layer.", "the_layer_alone_in_rev-vdW-DF2": {"copies_by_their_bonds": {"C to 1 Ru (×3)": 2, "C to 1 Ru (×4)": 1}}, "search": "The learned potential PET-MAD began 18 scans and 40 guesses with the bonds half made, tried tops in 112 further arrangements of the spectators, and refined the lowest. DFT tried 3 of its lowest paths, and a lower one may exist. Moves between sites, of the spectators too, are taken to be faster than the step.", "known_errors": ["Against 15 barriers of small molecules on Ru, Rh, Ir and NiAl, derived from measurements (three are those of functionals that match molecular beams, one of them RPBE), the mean absolute error was 0.41 eV (46% of the mean size) in rev-vdW-DF2, 0.50 (55%) in r²SCAN+rVV10, 0.35 (39%) in optB88-vdW and 0.16 (18%) in RPBE. On average rev-vdW-DF2 put the 7 from the gas 0.56 eV (77%) too low, the 5 splittings on the surface 0.29 eV (31%) too low and the 3 recombinations 0.28 eV (22%) too high. In rev-vdW-DF2, 29 differences between them of over 0.2 eV (0.87 on average) were 58% off, and 86% had the right sign. So rev-vdW-DF2 missed our pass mark (0.2 eV and 25%, with differences under 50% off and 85% right in sign). RPBE met it. Trends between faces are barely tested. No measured case had a halogen, a precursor or a large ligand, or was on Mo or a silicide.", "That check is of clean faces. Among spectators only two values were checked, water's binding among O on Ru and CO's barrier to burning among O on Rh (with 0.44 of a layer, against the measured 0.5), and the mean absolute error was 0.18 eV (20% of the mean size) in rev-vdW-DF2, 0.33 (37%) in r²SCAN+rVV10, 0.18 (21%) in optB88-vdW and 0.27 (30%) in RPBE. These are too few for a pass.", "A lower arrangement may exist. A fragment that is no step's reactant has seldom had such a start.", "Of 161 random states and tops on covered faces, a search twice as long from another seed found one lower by over 0.1 eV for 29 (18%), by 1.12 eV at most, and only a higher one for 25. It found one for 1 of the 2 that had none.", "In 14 random cases with no spin in the narrower cells, VASP's r²SCAN+rVV10 gave the saddles' heights over their two ends within 0.008 eV of this program's on average (1.0% of their mean size), and 0.04 eV at worst."], "outcome": "The top is a saddle that was converged on DFT's forces, with a negative curvature along its mode. DFT relaxations from its two sides gave the structures before and after it. Those could stop at 0.05 eV/Å, so either may be a shelf and no true minimum.", "top_above_the_reactants_eV": {"covered": {"rev-vdW-DF2": 0.94, "r²SCAN+rVV10": 0.67, "optB88-vdW": 1.16, "RPBE": 2.79, "range": "2.12 eV, 153% of their mean size (0.49 eV without RPBE)"}, "clean": {"rev-vdW-DF2": 0.57, "r²SCAN+rVV10": 0.56, "optB88-vdW": 0.69, "RPBE": 0.85}}, "top_above_the_free_molecule_eV": {"covered": {"rev-vdW-DF2": 0.56, "r²SCAN+rVV10": 0.22, "optB88-vdW": 0.64, "RPBE": 2.93, "range": "2.71 eV, 249% of their mean size (0.42 eV without RPBE)", "signs": "agree"}, "clean": {"rev-vdW-DF2": -0.86, "r²SCAN+rVV10": -1.09, "optB88-vdW": -0.79, "RPBE": 0.54}}, "rise_of_the_top_from_the_clean_face_eV": {"rev-vdW-DF2": 1.42, "r²SCAN+rVV10": 1.32, "optB88-vdW": 1.43, "RPBE": 2.39, "range": "1.07 eV, 65% of their mean size (0.11 eV without RPBE)", "signs": "agree"}, "rates": {"about": "By transition-state theory, at kT/h over the highest in free energy of the top and the two sides, with no tunnelling, diffusion or count of equivalent paths. Where two fragments meet, a constant is per site, and is to be multiplied by both coverages. The adsorbate's atoms vibrate harmonically on a rigid slab, with imaginary modes and those under 50 cm⁻¹ raised to that, which understates the entropy of what is loosely bound. They leave out the layer's own vibrations and the entropy of its arrangements. The products apart have no energy here, so no rise to them is counted.", "°C": [200, 300, 400], "forward": {"rev-vdW-DF2_zero_point_change_to_the_top_eV": -0.1, "rev-vdW-DF2_prefactor_over_the_top_at_300_°C_per_s": "1.6e+10", "log10_rate_constant_per_s": {"rev-vdW-DF2": [1.2, 2.8, 3.9], "r²SCAN+rVV10": [4.2, 5.2, 5.9], "optB88-vdW": [-1.1, 0.9, 2.2], "RPBE": [-18.5, -13.5, -10.0], "range": [22.7, 18.7, 15.9], "range_without_RPBE": [5.3, 4.3, 3.7]}}, "from_the_gas": {"about": "Of an ideal gas that is trapped at every collision, and then either leaves or takes this step, on 15 sites a nm². It assumes a free way to where the path begins, which may be a ready hole in the layer, so the real chance may be orders of magnitude lower.", "collisions_per_site_and_s_at_10_Pa": [9400.0, 8600.0, 7900.0], "log10_chance_per_collision_if_the_way_in_is_free": {"rev-vdW-DF2": [-11.4, -10.4, -9.6], "r²SCAN+rVV10": [-7.8, -7.4, -7.1], "optB88-vdW": [-12.2, -11.1, -10.2], "RPBE": [-36.6, -31.2, -27.3], "range": [28.8, 23.8, 20.2], "range_without_RPBE": [4.4, 3.7, 3.1]}}}, "in_rev-vdW-DF2": {"apart": {"(CH3)3CNH2*": "it lies clear of the slab", "H*": "H to 3 Ru"}, "along_the_path": {"before": {"eV_against_the_top_on_the_structures_mesh": -0.82, "parting_C6–H7_Å": 1.11, "bonded": "N to 1 Ru"}, "top": {"eV_against_the_top_on_the_structures_mesh": 0.0, "parting_C6–H7_Å": 1.53, "bonded": "C to 1 Ru; H to 1 Ru; N to 1 Ru"}, "after": {"eV_against_the_top_on_the_structures_mesh": -0.66, "parting_C6–H7_Å": 2.55, "bonded": "C to 1 Ru; H to 3 Ru; N to 1 Ru"}}, "at_the_top": {"bonds_to_the_slab_Å": {"C6–Ru(s)": [2.3], "H7–Ru(s)": [1.68], "N14–Ru(s)": [2.22]}, "own_bonds_Å": {"C1–C5": 1.52, "C5–C6": 1.52, "C5–C10": 1.54, "C5–N14": 1.49}, "bader_charge_e": -0.07, "bader_charges_e": {"C1": 0.0, "C5": 0.33, "C6": -0.15, "C10": 0.01, "N14": -0.98}, "work_function_eV": {"the_layer_alone": 4.04, "with_it": 3.47}, "wavenumbers_cm-1": "1016i 101 131 150 169 220 245 264 316 386 398 429 441 497 535 563 742 786 910 919 943 966 991 1032 1076 1096 1182 1227 1308 1349 1366 1395 1409 1431 1442 1448 1563 1827 2871 2926 2930 2972 2997 3007 3012 3058 3348 3425", "to_the_nearest_spectators_Å": ["H15–H(l) 1.82", "H8–H(l) 1.97", "H15–C(l) 2.12"], "structure_Å": "C1 0.00 0.00 3.35; H2 0.02 -0.91 3.97; H3 -0.52 -0.23 2.40; H4 -0.58 0.77 3.88; C5 1.40 0.51 3.05; C6 1.37 1.83 2.29; H7 0.20 1.48 1.37; H8 0.83 2.57 2.89; H9 2.41 2.18 2.18; C10 2.16 0.68 4.38; H11 3.18 1.07 4.21; H12 2.23 -0.28 4.91; H13 1.63 1.40 5.03; N14 2.11 -0.48 2.19; H15 3.11 -0.45 2.41; H16 1.79 -1.43 2.42; Ru(s) 1.05 2.02 0.02; Ru(s) 2.33 -0.34 -0.02; H(l) 3.60 -2.18 2.71; H(l) 2.05 4.10 2.63; C(l) 5.10 0.21 2.11"}}, "notes": ["(CH3)3CNH2* is bound differently on the clean face (N to 1 Ru), so the two faces' values are of unlike states.", "In RPBE the reactant lies above the free molecule at this structure, so barriers and rates from that state mean little there."], "run_times": ["a search for a fragment's layers with the learned potential PET-MAD (124 atoms): 1,843 s on 16 vCPUs (AMD EPYC).", "anneals by molecular dynamics, and relaxations with a learned potential, and not DFT (94 atoms): 102 s on one shared H100.", "relaxations with a learned potential, and not DFT (94 atoms): 1 s on one shared H100.", "rev-vdW-DF2 relaxation of a slab in our DFT code, 4 runs (94 atoms): 94 to 155 s each on 16 vCPUs (AMD EPYC).", "rev-vdW-DF2 single point on a slab in our DFT code, with a search for lower electronic states, 3 runs (94 to 110 atoms): 31 to 471 s each on 16 vCPUs (AMD EPYC, Intel Xeon).", "a search for a fragment's poses with the learned potential PET-MAD (80 atoms): 494 s on 16 vCPUs (AMD EPYC).", "a search for a step's saddles with the learned potential PET-MAD, 2 runs (80 to 110 atoms): 447 to 1,439 s each on 16 vCPUs (AMD EPYC, Intel Xeon).", "a search for a fragment's poses among spectators with the learned potential PET-MAD (110 atoms): 418 s on 16 vCPUs (AMD EPYC).", "rev-vdW-DF2 search for a saddle and its ends in our DFT code, with the learned potential PET-MAD choosing the steps (110 atoms): 1,658 s on 16 vCPUs (Intel Xeon).", "r²SCAN+rVV10 single point on a slab in our DFT code, with a search for lower electronic states, 2 runs (94 to 110 atoms): 135 to 178 s each on 16 vCPUs (AMD EPYC).", "optB88-vdW single point on a slab in our DFT code, with a search for lower electronic states, 2 runs (94 to 110 atoms): 70 to 93 s each on 16 vCPUs (AMD EPYC, Intel Xeon).", "RPBE single point on a slab in our DFT code, with a search for lower electronic states, 2 runs (94 to 110 atoms): 39 to 51 s each on 16 vCPUs (AMD EPYC).", "rev-vdW-DF2 force constants of an adsorbate by finite differences in our DFT code, 3 runs (110 atoms): 471 to 1,356 s each on 16 vCPUs (AMD EPYC, Intel Xeon)."]}